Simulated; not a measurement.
{"formula": "GdYScSbO7", "space_group": "Imma", "property": "Bader charges", "method": {"name": "r²SCAN, with Bader's analysis of the density", "program": "our DFT code", "known_error": "In our tests on over 100 crystals, our DFT code's and VASP's mean charges of an element differed by 0.01 e in the median, and by about 0.3 e at most, in perchlorates, where our DFT code's match a calculation with all the electrons."}, "notes": ["Sites are numbered by element in the order of the structure's list, and are given only where an element's atoms differ by 0.05 e or more.", "A Bader charge is not an oxidation state: in a salt it's usually smaller, and in an alloy it also counts how the atoms share the space.", "Our own script averages the atoms' charges, and gives any maximum of the density on a bond between two like atoms of a non-metal or metalloid to those atoms.", "The values leave out spin–orbit coupling.", "The remaining notes are on the crystal's structure and ground state.", "The gap in r²SCAN is typically 20 to 30% too narrow, by our tests.", "r²SCAN can choose the wrong magnetic order, or give one to a crystal that really has none."], "values": {"mean_charges_e": {"Gd": 2.2, "Y": 2.27, "Sc": 2.13, "Sb": 3.09, "O": -1.38}, "charges_of_unlike_sites_e": {"O1": -1.43, "O2": -1.37, "O3": -1.4, "O4": -1.37}, "mean_basin_volumes_Å3": {"Gd": 14.5, "Y": 12.4, "Sc": 8.4, "Sb": 8.9, "O": 13.7}}, "structure": {"cell": {"a": 7.308, "b": 7.404, "c": 10.357}, "sites": [["Gd", "4a", 0, 0, 0], ["Y", "4c", 0.25, 0.25, 0.25], ["Sc", "4d", 0.25, 0.25, 0.75], ["Sb", "4b", 0, 0, 0.5], ["O", "4e", 0, 0.25, 0.1322], ["O", "4e", 0, 0.25, 0.4292], ["O", "4e", 0, 0.25, 0.8478], ["O", "16j", 0.1991, 0.0292, 0.6259]], "relaxed_in": "r²SCAN", "starting_structure": "a calculated one from the Materials Project"}, "ground_state": {"method": "r²SCAN", "program": "our DFT code", "energy_above_hull_meV_per_atom": 0, "magnetic_order": "antiferromagnetic"}, "run_times": {"this_property": ["Our DFT code, r²SCAN single point with Bader charges (22 atoms, 5×5×5 k-mesh, spin-polarised): 62 s on 16 vCPUs (Intel Xeon)."]}}